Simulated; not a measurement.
{"subject": "Segregation of W to the coincidence interface of Rh(111) with Ta-terminated WC-type TaN(0001)", "series": ["Guests at the coincidence interface of Rh(111) with Ta-terminated WC-type TaN(0001), in which the guest changes", "W at the interfaces of Rh (fcc), in which the other material or the faces that meet changes"], "method": "Plane-wave PAW r²SCAN, at a cutoff of 510 eV, with no spin–orbit coupling, zero-point energy or entropy. The periodic cell has 187 sites and one guest for every 1.00 nm² of the interface, 10.7 Å from its images. Its size is fixed, and its second interface, whose atoms are held, is 13.3 Å away across the Rh. The learned potential PET-MAD proposed forms at the interface from 27 starts. r²SCAN relaxed 7 of those forms, mostly the likeliest to be lowest. The perfect crystal, in a cell of 108 sites, was searched likewise. The starts had the guest both on sites and in holes, and an atom that it replaces goes to the perfect crystal. A guest beside a vacancy wasn't tried, and a large one may lie lower there. Nor was it tried on the sites of the TaN or inside that, where it may lie lower. Relaxations ran to 0.015 eV/Å, looser than the program's default, on 4 k-points with a Gaussian smearing of 0.25 eV. Each energy is a single point on 25 k-points, at a smearing of 0.15 eV, with a search for lower electronic states, extrapolated to no smearing. In those the program solves a few k-points and interpolates to the rest, which isn't its default, and the search's trials take a coarser mesh. The other cells' meshes are about as dense. The other methods are such single points on r²SCAN's lowest structures, scaled to their own volume of Rh: PBEsol (480 eV, lengths × 0.9943) and RPBE (480 eV, lengths × 1.0142). Neighbours are an element's atoms up to 1.25 times as far as its nearest. A segregation energy is a form's energy less that of the guest's lowest form in the perfect crystal, so a negative one means that the interface binds it. Whether the guest would dissolve or precipitate isn't tested.", "known_errors": "In our tests on 6 cases at interfaces, twice the area moved the lowest segregation energy by 0.04 eV on average (8% of the mean size, and at most 0.11 eV), and the change in the work of separation by 0.07 eV on average (8% of the mean size, and at most 0.18 eV). Harder searches on other potentials found a form over 0.05 eV lower, in the bulk or at the interface, in none of 20 random cases, and on the faces in 4 of 20. None of those tests had a compound wire or SiO2. ", "lab_check": "Too few measurements could be compared to pass or fail our segregation energies at interfaces. Against the only one, a loosely measured enthalpy at Al's interface with Al₂O₃, r²SCAN bound the guest too weakly, by 57% of the measured size.", "clean_interface": {"method": "r²SCAN", "surface_cells_of_wire_and_partner": [16, 13], "angle_between_their_shortest_lattice_vectors_deg": 13.9, "wire_strain_percent": 0, "partner_principal_strains_percent": [1.5, 1.5], "wire_thickness_A": 13.3, "partner_thickness_A": 10.9, "wire_atoms_in_a_full_layer": 16, "wire_atoms_added_at_the_interface": 0, "wires_outer_layers": [{"atoms": 16, "spacing_from_the_partners_first_layer_A": 2.23}], "pairs_across_the_interface": {"Rh-N": {"shortest_A": 3.6}, "Rh-Ta": {"shortest_A": 2.46, "within_3.74_A": {"pairs_per_nm2": 54.0, "mean_A": 2.97}}}, "work_of_separation_J_m2": 5.8, "work_of_parting_one_layer_within_the_wire_J_m2": 3.48, "found_by": "learned potentials' searches over translations and the number of the wire's atoms, with the lowest forms relaxed in r²SCAN. The orientation and termination were chosen, and the interface was kept sharp."}, "in_the_perfect_crystal": [{"form": "in place of Rh", "r²SCAN": {"site_without_the_guest": {"neighbours": "12 Rh at a mean 2.69 Å", "Voronoi_volume_A3": 13.7}, "guest_to_neighbours_A": {"Rh": [2.67, 2.67, 2.67, 2.67, 2.67, 2.67, 2.67, 2.67, 2.67, 2.67, 2.67, 2.67]}, "guest_Voronoi_volume_A3": 13.5, "largest_move_of_the_host_A": 0.03, "guest_Bader_charge_e": 1.19}}], "at_the_interface": [{"form": "in place of Rh, 3.4 Å from the plane", "such_places_per_nm2": 1.0, "r²SCAN": {"site_without_the_guest": {"neighbours": "12 Rh at a mean 2.70 Å", "Voronoi_volume_A3": 13.9}, "guest_to_neighbours_A": {"Rh": [2.65, 2.65, 2.65, 2.67, 2.67, 2.67, 2.67, 2.67, 2.67, 2.74, 2.74, 2.74]}, "guest_Voronoi_volume_A3": 13.6, "largest_move_of_the_host_A": 0.03, "guest_Bader_charge_e": 1.15, "segregation_energy_eV": 0.22}}, {"form": "in place of Rh, 3.4 Å from the plane", "such_places_per_nm2": 3.0, "r²SCAN": {"site_without_the_guest": {"neighbours": "12 Rh at a mean 2.70 Å", "Voronoi_volume_A3": 13.9}, "guest_to_neighbours_A": {"Rh": [2.63, 2.64, 2.65, 2.65, 2.65, 2.65, 2.68, 2.69, 2.7, 2.71, 2.73, 2.83]}, "guest_Voronoi_volume_A3": 13.6, "largest_move_of_the_host_A": 0.04, "guest_Bader_charge_e": 1.14, "segregation_energy_eV": 0.25}}, {"form": "in place of Rh, 3.3 Å from the plane", "such_places_per_nm2": 3.0, "r²SCAN": {"site_without_the_guest": {"neighbours": "12 Rh at a mean 2.71 Å", "Voronoi_volume_A3": 14.1}, "guest_to_neighbours_A": {"Rh": [2.62, 2.64, 2.67, 2.67, 2.67, 2.67, 2.67, 2.69, 2.72, 2.72, 2.76, 2.82]}, "guest_Voronoi_volume_A3": 13.8, "largest_move_of_the_host_A": 0.04, "guest_Bader_charge_e": 1.13, "segregation_energy_eV": 0.28}}, {"form": "in place of Rh, 3.4 Å from the plane", "such_places_per_nm2": 3.0, "r²SCAN": {"site_without_the_guest": {"neighbours": "12 Rh at a mean 2.71 Å", "Voronoi_volume_A3": 14.0}, "guest_to_neighbours_A": {"Rh": [2.62, 2.63, 2.65, 2.65, 2.66, 2.66, 2.67, 2.67, 2.7, 2.71, 2.78, 2.85]}, "guest_Voronoi_volume_A3": 13.7, "largest_move_of_the_host_A": 0.03, "guest_Bader_charge_e": 1.14, "segregation_energy_eV": 0.3}}, {"form": "in place of Rh, 3.4 Å from the plane", "such_places_per_nm2": 3.0, "r²SCAN": {"site_without_the_guest": {"neighbours": "12 Rh at a mean 2.71 Å", "Voronoi_volume_A3": 14.0}, "guest_to_neighbours_A": {"Rh": [2.63, 2.65, 2.65, 2.65, 2.66, 2.66, 2.68, 2.68, 2.72, 2.73, 2.74, 2.78]}, "guest_Voronoi_volume_A3": 13.7, "largest_move_of_the_host_A": 0.05, "guest_Bader_charge_e": 1.14, "segregation_energy_eV": 0.32}}, {"form": "in place of Rh, 3.4 Å from the plane (the tightest site)", "such_places_per_nm2": 3.0, "r²SCAN": {"site_without_the_guest": {"neighbours": "12 Rh at a mean 2.69 Å", "Voronoi_volume_A3": 13.7}, "guest_to_neighbours_A": {"Rh": [2.6, 2.63, 2.64, 2.65, 2.65, 2.66, 2.67, 2.69, 2.69, 2.7, 2.73, 2.75]}, "guest_Voronoi_volume_A3": 13.5, "largest_move_of_the_host_A": 0.04, "guest_Bader_charge_e": 1.15, "segregation_energy_eV": 0.35}}, {"form": "in place of Rh, 1.1 Å from the plane (the roomiest site)", "such_places_per_nm2": 3.0, "r²SCAN": {"site_without_the_guest": {"neighbours": "2 Ta at a mean 2.77 Å and 9 Rh at a mean 2.71 Å", "Voronoi_volume_A3": 14.5}, "guest_to_neighbours_A": {"Rh": [2.53, 2.56, 2.59, 2.62, 2.63, 2.64, 2.7, 2.72, 2.87], "Ta": [2.7, 3.21, 3.25]}, "guest_Voronoi_volume_A3": 14.2, "largest_move_of_the_host_A": 0.19, "guest_Bader_charge_e": 0.81, "segregation_energy_eV": 1.12}}], "lowest_form": {"segregation_energy_eV": {"r²SCAN": 0.22, "PBEsol": 0.17, "RPBE": 0.19}, "agreement": "The methods agree on the sign. In r²SCAN, PBEsol and RPBE the guest prefers the bulk. They span 0.05 eV, or 23% of the largest."}, "cohesion": {"method": "The cell is parted between its two materials by 13 Å of vacuum, with a dipole correction, and relaxed. The change in the work of separation is the guest's energy on the faces less that in its lowest form at the interface (Rice and Wang's measure), so a positive one strengthens it and a negative one embrittles it. This is ideal brittle parting, with no plasticity, and it matters only as far as the guest gathers there. r²SCAN relaxed 3 of the potential's forms on the faces. The two materials stay joined at the cell's second interface.", "lab_check": "This sort missed its lab check, of the sign of a guest's effect on adhesion. With the guest in the lowest form that counted on either face, r²SCAN (in some cases r²SCAN+rVV10) had the right sign in 12 of 13 cases where it lowers a measured adhesion, and in 6 of 11 where it raises one (3 of 11 before we found values on oxides' faces unsound, and stopped counting them). With the guest kept on the wire's face those were 9 of 13 and 9 of 11. Most of the measurements are loose, and a bare face can be far more reactive than a real one.", "doubts": ["Some of these results are doubtful; see the notes after them."], "with_the_guest_on_the_face_of_the_wire": {"form": "in place of Rh, 2.1 Å beneath the outermost plane of the face of Rh", "r²SCAN": {"site_without_the_guest": {"neighbours": "12 Rh at a mean 2.68 Å", "Voronoi_volume_A3": 13.6}, "guest_to_neighbours_A": {"Rh": [2.6, 2.6, 2.6, 2.66, 2.66, 2.66, 2.66, 2.66, 2.66, 2.73, 2.73, 2.73]}, "guest_Voronoi_volume_A3": 13.3, "largest_move_of_the_host_A": 0.03, "guest_Bader_charge_e": 1.24, "change_in_work_function_eV": -0.04, "segregation_energy_eV": -0.31}, "change_in_work_of_separation_eV_per_guest": {"r²SCAN": -0.53, "PBEsol": -0.45, "RPBE": -0.47}}, "with_the_guest_on_the_face_of_the_other_material": {"form": "added, 1.9 Å beyond the outermost plane of the face of TaN", "r²SCAN": {"guest_to_neighbours_A": {"Ta": [2.57, 2.57, 2.57]}, "largest_move_of_the_host_A": 0.06, "guest_Bader_charge_e": -0.69, "change_in_work_function_eV": -0.57}}, "notes_on_the_results": {"doubts": ["In r²SCAN, on the faces, the cell without the guest is magnetic, which may be an artefact.", "The clean Rh parts more easily within itself, so this isn't where the joint would break, and its own atoms may also gain by staying on the other face."]}}, "structure": {"about": "The lowest form at the interface, relaxed in r²SCAN, in Å, from the guest outwards. The interface is normal to z.", "cell": [[10.749, 0.0, 0.0], [-5.375, 9.309, 0.0], [-5.375, 3.103, 24.189]], "atoms": "W 0.00 0.00 0.00; Rh 2.64 0.05 0.00; Rh -1.28 -2.31 0.00; Rh -1.36 2.27 0.00; Rh 1.32 0.78 -2.18; Rh 1.29 2.33 -0.02; Rh 0.01 -1.54 -2.18; Rh -2.67 -0.04 -0.02; Rh 1.37 -2.29 -0.02; Rh -1.34 0.76 -2.18; Rh 1.36 -0.74 2.27; Rh -1.32 -0.81 2.27; Rh -0.04 1.54 2.27; Rh -0.02 3.12 -2.20; Rh 2.71 -1.54 -2.20; Rh -2.70 -1.58 -2.20; Rh 0.14 -3.13 2.23; Rh -2.79 1.44 2.23; Rh 2.64 1.69 2.24; Ta 0.00 0.00 4.46; Rh -1.28 3.80 2.28; Rh -2.65 -3.01 2.28; Rh 3.93 -0.79 2.28; Rh -1.35 -0.78 -4.36; Rh 0.00 1.56 -4.36; Rh 1.35 -0.78 -4.36; Rh 3.99 2.36 -0.08; Rh 0.05 -4.64 -0.08; Rh -4.04 2.27 -0.08; Rh -4.03 -2.32 0.03; Rh 4.02 -2.33 0.03; Rh 0.00 4.65 0.03; Rh 2.67 3.11 -2.23; Rh 1.36 -3.87 -2.23; Rh -2.69 3.09 -2.23; Rh 4.02 0.78 -2.23; Rh -4.03 0.75 -2.23; Rh -1.33 -3.88 -2.23; Rh 1.43 4.00 2.29; Rh -4.18 -0.76 2.29; Rh 2.75 -3.24 2.29; Rh -2.68 -4.62 -0.02; Rh 5.34 -0.01 -0.02; Rh -2.66 4.63 -0.03; Ta 0.79 2.86 4.48; Ta -2.88 -0.75 4.48; Ta 2.08 -2.12 4.48; Ta 2.95 0.67 4.47; Ta -2.06 2.22 4.47; Ta -0.89 -2.90 4.47; Rh -2.69 1.58 -4.42; Rh -0.02 -3.12 -4.42; Rh 2.71 1.54 -4.42; Rh -3.99 3.77 2.08; Rh 4.04 -3.88 -2.18; Rh 5.38 -1.56 -2.18; Rh 1.34 3.87 -4.40; Rh -4.02 -0.78 -4.40; Rh 2.69 -3.10 -4.40; Rh -1.34 3.90 -4.40; Rh -2.71 -3.11 -4.40; Rh 4.05 -0.79 -4.40; Rh -5.49 1.57 2.08; N 1.25 1.18 5.93; N -1.65 0.49 5.93; N 0.40 -1.68 5.93; Rh 0.00 0.00 -6.49; Rh -5.38 3.10 -2.25; Rh 5.38 -3.10 2.38; Ta -4.88 1.41 4.46; N -0.82 3.36 5.96; N 3.32 -0.97 5.96; N -2.50 -2.40 5.96; Ta -1.25 5.07 4.51; Ta -3.76 -3.62 4.51; Ta 5.02 -1.45 4.51; Rh -2.66 0.05 -6.57; Rh 1.29 -2.34 -6.57; Rh 1.38 2.28 -6.57; Rh -1.33 2.38 -6.56; Rh 2.74 -0.04 -6.56; Rh -1.40 -2.35 -6.56; Rh -5.36 1.55 -4.42; Rh -4.03 3.89 -4.41; Ta 0.00 0.00 7.35; N -3.71 2.65 5.93; N 2.05 4.04 5.96; N -4.52 -0.25 5.96; N 2.47 -3.80 5.96; Ta -4.15 4.37 4.46; Rh 5.38 -3.10 -4.41; Ta 0.83 2.86 7.36; Ta -2.89 -0.71 7.36; Ta 2.06 -2.15 7.36; Ta -2.06 2.16 7.36; Ta 2.90 0.71 7.36; Ta -0.84 -2.87 7.36; Rh -6.65 3.97 2.08; Rh 6.71 -3.88 -2.18; Rh 4.03 -2.34 -6.62; Rh -4.02 2.36 -6.61; Rh -0.03 -4.67 -6.61; Rh 4.06 2.30 -6.61; Rh 2.66 -4.63 -6.60; Rh 5.42 0.01 -6.60; N 5.38 -3.10 5.99; Rh -1.24 0.86 -8.69; Rh 1.37 0.64 -8.69; Rh -0.13 -1.51 -8.69; Rh -6.73 3.87 -4.41; N -1.65 0.48 8.79; N 1.24 1.19 8.79; N 0.41 -1.67 8.79; Ta -4.95 1.43 7.35; Ta -1.24 5.01 7.37; Ta 4.97 -1.43 7.37; Ta -3.72 -3.59 7.37; N -6.60 1.89 5.93; Ta -7.09 3.52 4.46; Rh 0.14 3.11 -8.83; Rh -2.76 -1.44 -8.83; Rh 2.63 -1.68 -8.83; N -0.83 3.34 8.80; N 3.31 -0.96 8.80; N -2.48 -2.39 8.80; Ta -4.14 4.30 7.35; N -5.81 4.77 5.93; Rh 6.71 -2.32 -6.62; Rh 5.39 -4.66 -6.62; Rh 2.72 2.92 -8.90; Rh -3.89 0.89 -8.90; Rh 1.17 -3.82 -8.90; Rh -2.62 3.23 -8.89; Rh 4.11 0.65 -8.89; Rh -1.49 -3.89 -8.89; N -4.54 -0.23 8.80; N -3.72 2.63 8.80; Ta 0.00 0.00 10.23; Rh 5.36 -1.60 -8.89; Rh 4.08 -3.87 -8.89; Ta 0.83 2.86 10.23; Ta -2.89 -0.71 10.23; Ta 2.06 -2.15 10.23; Ta -2.07 2.16 10.23; Ta 2.90 0.71 10.23; Ta -0.84 -2.87 10.23; N 5.37 -3.11 8.80; N -2.91 5.49 8.80; Ta -7.03 3.57 7.35; Rh -5.37 3.10 -8.96; N -6.61 1.90 8.80; Ta 1.22 1.28 -11.06; Ta -1.72 0.42 -11.06; Ta 0.50 -1.70 -11.06; Rh 8.06 -4.70 -6.60; Ta -1.24 5.01 10.23; Ta -4.95 1.43 10.24; N -5.79 4.77 8.80; Ta 3.32 -0.88 -11.07; Rh 6.69 -3.85 -8.89; N 1.25 1.18 11.65; N -1.65 0.49 11.65; N 0.40 -1.68 11.65; Ta -5.78 -1.43 10.23; Ta -4.14 4.30 10.24; Ta 2.51 -3.86 -11.07; Ta -3.77 2.58 -11.09; Ta 4.12 1.97 -11.09; Ta -0.36 -4.56 -11.09; N -0.82 3.36 11.63; N 3.32 -0.97 11.63; N -2.50 -2.40 11.63; N -4.52 -0.25 11.63; N -3.71 2.65 11.66; Ta 6.16 -0.25 -11.07; Ta 5.38 -3.11 -11.09; Ta -7.03 3.57 10.24; N -8.68 4.04 8.80; N 5.37 -3.11 11.61; N -2.90 5.51 11.63; Ta 4.48 -6.00 -11.07; N -6.59 1.89 11.66; N -5.82 4.76 11.66; Ta 8.33 -2.44 -11.07; Ta 7.46 -5.21 -11.07; Ta -9.10 5.72 10.23; N -8.70 4.04 11.63"}, "run_times": ["relaxations with the learned potential PET-MAD, which propose the guest's sites, 3 runs (108 to 187 atoms): 104 to 244 s each on 16 vCPUs (AMD EPYC, Intel Xeon).", "r²SCAN relaxation, 4 runs (108 to 109 atoms): 135 to 565 s each on 8 vCPUs (AMD EPYC).", "r²SCAN single point, with a search for lower electronic states, in the DFT code, 3 runs (108 to 187 atoms): 35 to 117 s each on one H200.", "r²SCAN single point, with a search for lower electronic states, in the DFT code, 8 runs (108 to 187 atoms): 290 to 4,054 s each on 16 vCPUs (AMD EPYC, Intel Xeon).", "PBEsol stresses of the perfect crystal, for its lattice, in the DFT code (1 atoms): 6 s on 16 vCPUs (AMD EPYC).", "PBEsol single point, with a search for lower electronic states, in the DFT code, 2 runs (108 to 187 atoms): 209 to 2,500 s each on 16 vCPUs (Intel Xeon).", "PBEsol single point, with a search for lower electronic states, in the DFT code, 3 runs (108 to 188 atoms): 25 to 70 s each on one H100.", "RPBE stresses of the perfect crystal, for its lattice, in the DFT code (1 atoms): 5 s on 16 vCPUs (AMD EPYC).", "RPBE single point, with a search for lower electronic states, in the DFT code, 2 runs (108 to 187 atoms): 642 to 1,372 s each on 16 vCPUs (Intel Xeon).", "RPBE single point, with a search for lower electronic states, in the DFT code, 3 runs (108 to 187 atoms): 24 to 68 s each on one H200.", "r²SCAN relaxation, 2 runs (187 atoms): 17 to 68 s each on one H200.", "r²SCAN relaxation, 7 runs (187 atoms): 398 to 759 s each on 16 vCPUs (AMD EPYC, AMD EPYC 9755, Intel Xeon).", "r²SCAN relaxation, 3 runs (187 to 188 atoms): 17 to 73 s each on one H100.", "PBEsol single point, with a search for lower electronic states, in the DFT code, 2 runs (187 atoms): 43 to 46 s each on one H200.", "r²SCAN relaxation, 2 runs (187 to 188 atoms): 2,118 to 2,842 s each on 32 vCPUs (AMD EPYC, Intel Xeon).", "r²SCAN single point, with a search for lower electronic states, in the DFT code, 2 runs (187 to 188 atoms): 132 to 147 s each on one H100.", "RPBE single point, with a search for lower electronic states, in the DFT code, 2 runs (187 to 188 atoms): 63 to 80 s each on one H100."]}